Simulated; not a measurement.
{"formula": "Ag2FeNpO6", "space_group": "C2/m", "property": "relaxed structure and formation energy", "method": {"name": "r²SCAN+U (U = 2.5 eV on Fe and 1 eV on Np)", "program": "dft", "known_error": "On 18 oxides and halides of Np and Pu in our tests, each left out of the fit of its elements' energies, it missed measured formation enthalpies by 0.04 eV per atom on average, but, partly against estimated enthalpies, it put some halides 0.05 to 0.27 too low."}, "notes": ["A learned potential took the relaxation's first steps, and DFT finished it. No distortion of lower symmetry was looked for, except any that an order of spins or orbitals brings, so the crystal may be unstable against one.", "The values with spin–orbit coupling rest on a further run, with no atom moved and the spins started along c. All the others leave it out.", "The hull is built from a list of measured and predicted phases of these elements, in the same method. Most of those were relaxed by a learned potential and then loosely by DFT, which in a few left the potential's cell as it was.", "The energies of the metals with a U, and of O₂, F₂ and Cl₂, each have a shift that is fitted to measured formation enthalpies.", "A label such as O1 counts that element's sites, in the structure's order.", "The formation energy is relative to fcc Ag, Fe's fitted energy, Np's fitted energy and O₂'s fitted energy.", "Our list of phases has no other structure of this formula, so none was compared.", "Neptunium has no stable isotope, so this crystal is radioactive.", "Its gap is called direct or indirect in the zone of the magnetic cell, which is twice as large as the crystal's primitive cell and folds its bands.", "The formation energy isn't corrected for spin–orbit coupling.", "In our tests on oxides, the gap in r²SCAN with a U missed measured ones by 0.5 eV on average, and was about as often too wide as too narrow.", "With spin–orbit coupling a gap in r²SCAN+U is usually too narrow, so it needn't be nearer the real one than the gap without.", "r²SCAN+U can choose the wrong magnetic order, or give one to a crystal that really has none."], "structure": {"cell": {"a": 9.585, "b": 5.681, "c": 5.534, "beta": 125.16}, "sites": [["Ag", "4i", 0.2483, 0, 0.7577], ["Fe", "2a", 0, 0, 0], ["Np", "2d", 0, 0.5, 0.5], ["O", "4i", 0.2496, 0, 0.3434], ["O", "8j", 0.0485, 0.248, 0.7995]], "relaxed_in": "r²SCAN+U (U = 2.5 eV on Fe and 1 eV on Np)", "before_relaxation": {"source": "a calculated one from the Alexandria database", "space_group": "C2/m", "cell": {"a": 9.68, "b": 5.754, "c": 5.581, "beta": 125.11}, "sites": [["Ag", "4i", 0.2497, 0, 0.7607], ["Fe", "2a", 0, 0, 0], ["Np", "2d", 0, 0.5, 0.5], ["O", "4i", 0.2503, 0, 0.3444], ["O", "8j", 0.0486, 0.2486, 0.7992]]}}, "values": {"formation_energy_eV_per_atom": -1.569, "energy_above_hull_meV_per_atom": 82, "band_gap_eV": 0.87, "gap_is_direct": false, "least_direct_gap_eV": 0.94, "density_g_per_cm3": 8.15, "volume_Å3_per_atom": 12.32, "magnetic_order": "antiferromagnetic", "kind_of_order_is_decided_in_this_method": true, "net_moment_μB_per_formula_unit": 0.0, "band_gap_with_spin_orbit_eV": 0.63, "dimensions_of_bonding": 3, "is_polar": false, "nearest_neighbours_Å": {"Fe–O": 2.01, "Np–O": 2.03, "Ag–O": 2.3}, "neighbours": {"Ag": "7 O (5 at 2.30 to 2.52 and 2 at 2.90 Å) [4 more O at 3.08 to 3.10 Å]", "Fe": "6 O (4 at 2.01 and 2 at 2.02 Å) [FeO₆ octahedron]", "Np": "6 O at 2.03 Å [NpO₆ octahedron]", "O1": "1 Fe at 2.02 Å, 1 Np at 2.03 Å and 3 Ag (1 at 2.30 and 2 at 2.90 Å)", "O2": "1 Fe at 2.01 Å, 1 Np at 2.03 Å and 2 Ag at 2.49 and 2.52 Å"}, "shortest_distances_of_other_pairs_Å": {"Ag–Fe": 3.34, "Ag–Np": 3.36, "Ag–Ag": 3.89, "Fe–Np": 3.92}, "lowest_mixture_of_other_formulas": [{"formula": "Ag2NpO4", "space_group": "C2/m", "share_of_atoms": 0.35, "formation_energy_eV_per_atom": -1.744, "structure_is_from": "Alexandria"}, {"formula": "Fe2O3", "space_group": "R-3c", "share_of_atoms": 0.25, "formation_energy_eV_per_atom": -1.703, "structure_is_from": "the Materials Project"}, {"formula": "AgO", "space_group": "P2_1/c", "share_of_atoms": 0.2, "formation_energy_eV_per_atom": -0.23, "structure_is_from": "the Materials Project"}, {"formula": "NpO3", "space_group": "I4/mcm", "share_of_atoms": 0.2, "formation_energy_eV_per_atom": -2.846, "structure_is_by_analogy": true}], "energy_above_that_mixture_meV_per_atom": 82}, "notes_on_the_results": {"notes": ["Through its 7 O, Ag shares edges with 4 Ag, 3 Fe and 3 Np, and corners with 2 Ag, 1 Fe and 1 Np. Through its 6 O, Fe shares edges with 6 Ag, and corners with 2 Ag and 6 Np. Through its 6 O, Np shares edges with 6 Ag, and corners with 2 Ag and 6 Fe.", "Occupations of the d and f shells' natural orbitals, out of 1 for each spin, with U = 2.5 eV on Fe and 1 eV on Np: Fe, majority 0.99 × 3, 0.98 × 2 and minority 0.25 × 2, 0.10, 0.09 × 2; Np, majority 0.40 × 2, 0.33, 0.26, 0.23 × 2, 0.03 and minority 0.40, 0.32, 0.31, 0.24, 0.23 × 2, 0.03."]}, "run_times": {"relaxation_and_ground_state": ["The learned potential PET-OMat, first guess at the structure, which DFT may not use (10 atoms): 7 s on 4 vCPUs (AMD EPYC).", "r²SCAN+U single point, 11 runs (10 atoms): from 17 s (105 k-points, light settings) to 53 s (4×4×4 k-mesh, spin-polarised) on 4 vCPUs (Intel Xeon), summing to 6.4 min.", "r²SCAN+U single point, 9 runs (spin-polarised): from 13 s (20 atoms, 60 k-points, light settings) to 49 s (20 atoms, 150 k-points) on 16 vCPUs, summing to 3.9 min.", "r²SCAN+U search for the lowest filling of the orbitals (10 atoms, 3×3×3 k-mesh, spin-polarised, light settings): 99 s on 4 vCPUs (Intel Xeon).", "r²SCAN+U relaxation (10 atoms, 144 k-points, spin-polarised, 7 steps): 66 s on 16 vCPUs (Intel Xeon).", "r²SCAN+U single point with band energies, 3 runs (20 atoms, spin-polarised): from 16 s (60 k-points, bands at 14 k-points) to 3.0 min (150 k-points, bands at 165 k-points) on 16 vCPUs, summing to 3.6 min.", "r²SCAN+U+SOC single point with band energies, 2 runs (20 atoms, 60 k-points): 3.1 min (bands at 14 k-points) and 15 min (with a search for the band edges over many further k-points) on 16 vCPUs (Intel Xeon).", "Together these used 7.6 vCPU-hours."]}}